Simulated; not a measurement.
{"formula": "Hf3PtN", "space_group": "Cmcm", "property": "electric field gradients and quadrupole couplings", "method": {"name": "r²SCAN", "program": "dft", "known_error": "In our tests on 74 crystals, 83 quadrupole couplings of various elements lay typically 10% from the measured ones, and within 25% four times in five, though small ones can be far off."}, "notes": ["The gradients are for atoms at rest. Vzz is the tensor's principal value of largest size. A coupling is the size of eQVzz/h, for the isotope's tabulated quadrupole moment Q (Stone, IAEA, INDC(NDS)-0833, 2021). A site's number counts its element's sites in the structure's order.", "Spin–orbit coupling is left out, which can move the gradients at and beside Hf and Pt. In our tests it moved some heavy elements' by next to nothing, and Bi's in Bi₂Se₃ by over half."], "caution": "Some of these results are doubtful; see the notes after them.", "structure": {"cell": {"a": 3.313, "b": 11.316, "c": 8.791}, "sites": [["Hf", "4c", 0, 0.0522, 0.25], ["Hf", "8f", 0, 0.3699, 0.0548], ["Pt", "4c", 0, 0.749, 0.25], ["N", "4a", 0, 0, 0]], "relaxed_in": "r²SCAN", "starting_structure": "a calculated one from the Alexandria database"}, "values": {"sites": {"Hf1": {"Vzz_1e21_V_per_m2": 12.3, "asymmetry": 0.08, "isotope": "177Hf", "quadrupole_coupling_size_MHz": 1000, "highest_NQR_line_MHz": 214}, "Hf2": {"Vzz_1e21_V_per_m2": 7.88, "asymmetry": 0.3, "isotope": "177Hf", "quadrupole_coupling_size_MHz": 643, "highest_NQR_line_MHz": 136}, "Pt": {"Vzz_1e21_V_per_m2": null}, "N": {"Vzz_1e21_V_per_m2": 0.57, "asymmetry": 0.78, "Vzz_axis": "along a", "isotope": "14N", "quadrupole_coupling_size_MHz": 0.284, "highest_NQR_line_MHz": 0.268}}}, "ground_state": {"method": "r²SCAN", "program": "dft", "energy_above_hull_meV_per_atom": 0, "magnetic_order": "none"}, "notes_on_the_results": {"notes": ["In 10²¹ V/m², Vzz comes out as +33.5 (asymmetry 0.59) at Pt. That isn't given as a value, since it's what is left of large parts that cancel, on which our codes have disagreed.", "By Löwdin's projections, N's p orbital along the axis of Vzz holds 1.40 electrons, and the two across it 1.42 each on average. These counts move charge from anions to cations, so they compare only between sites with like neighbours, and to about 0.03 electron. In our tests an imbalance of under 0.2 electron followed the gradient poorly.", "At Hf1 and Hf2, a coarser mesh of k-points may change the gradient by up to a quarter, or by 0.04 × 10²¹ V/m² where it is small."]}, "run_times": {"this_property": ["r²SCAN single point with electric field gradients, 2 runs (10 atoms): 21 s (1,176 k-points) and 34 s (2,430 k-points) on 16 vCPUs (AMD EPYC).", "r²SCAN single point (10 atoms, 600 k-points): 77 s on 4 vCPUs (AMD EPYC).", "Together these used 20 vCPU-minutes."]}}